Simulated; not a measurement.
{"formula": "LaRh2Ge2", "space_group": "I4/mmm", "property": "electron–phonon coupling and superconductivity", "method": {"name": "Harmonic phonons and their coupling to the electrons by linear response in r²SCAN, without spin–orbit coupling, and then the isotropic Eliashberg equations, with an assumed μ* of 0.13, the conventional value (arXiv:cond-mat/9604124), which we take at the phonons' root mean square energy", "program": "dft", "known_error": "In our tests on 39 superconductors it gave 0.3 to 5.5 times the measured transition temperature, and typically 1.3 times, on 20 its λ was typically 1.5 times the value inferred from experiment, and a few metals that hardly superconduct, or don't, got transitions of up to 12 K."}, "notes": ["The mesh of phonons stands for a supercell 12 Å wide. The electrons' smearing of 0.4 eV, with which the phonons were calculated, can hide a weak charge-density wave. For the sums over the Fermi surface, the phonons and their coupling were interpolated onto a much denser mesh.", "A transition temperature of zero means that none was found down to 0.1 K."], "caution": "Some of these results are doubtful; see the notes after them.", "values": {"electron_phonon_coupling_lambda": 0.3, "lambda_by_the_element_that_moves": {"La": 0.08, "Rh": 0.11, "Ge": 0.1}, "three_lowest_branches_share_of_lambda_percent": 32, "most_strongly_coupled_share_of_the_zone_that_gives_half_of_lambda_percent": 44, "superconducting_temperature_K": 0.0, "superconducting_temperature_at_other_mu_star_K": {"0.10": 0, "0.16": 0}, "superconducting_temperature_anisotropic_K": 0.0, "sommerfeld_coefficient_with_phonon_enhancement_mJ_per_K2_per_mol_of_formula_units": 6.6, "states_of_both_spins_at_fermi_level_per_eV_per_atom": 0.43, "plasma_energy_eV": 4.0, "root_mean_square_fermi_speed_1e6_m_per_s": 0.52, "coupling_weighted_logarithmic_mean_phonon_energy_meV": 15, "coupling_weighted_root_mean_square_phonon_energy_meV": 18, "lambda_times_mean_square_phonon_energy_meV2": 94, "phonon_energy_below_which_half_of_lambda_lies_meV": 14, "highest_phonon_energy_meV": 31}, "structure": {"cell": {"a": 4.19, "c": 10.648}, "sites": [["La", "2a", 0, 0, 0], ["Rh", "4d", 0, 0.5, 0.25], ["Ge", "4e", 0, 0, 0.3714]], "relaxed_in": "r²SCAN", "starting_structure": "a calculated one from the Materials Project"}, "ground_state": {"method": "r²SCAN", "program": "dft", "energy_above_hull_meV_per_atom": 0, "magnetic_order": "none"}, "notes_on_the_results": {"notes": ["The density of states is averaged over much less than 0.1 eV, and a mean over that range differs from it.", "With an eighth of the points on the mesh for the Fermi surface, λ comes out 1% higher. The full mesh's density of states is within 3% of the converged one. The phonons' own mesh wasn't refined. At q = (0.5, 0, 0.5) in the reciprocal axes of the cell that is given, where a distortion would double the primitive cell, the phonons are merely interpolated, so an instability there could be missed.", "The remaining notes are on the crystal's structure and ground state.", "Learned potentials relaxed some other structures of this formula and put them higher, and DFT didn't calculate them, so one may still be lower."]}, "run_times": {"this_property": ["r²SCAN single point, 2 runs (5 atoms): 4 s (128 k-points) and 10 s (972 k-points) on 4 vCPUs (Intel Xeon).", "r²SCAN relaxation (5 atoms, 400 k-points, 4 steps): 12 s on 4 vCPUs (AMD EPYC).", "r²SCAN DFPT electron–phonon coupling with its ground state, Boltzmann resistivity and Eliashberg equations (5 atoms, 432 k-points, 16-point q-mesh, 8,192-point fine k- and q-mesh): 30 min on 16 vCPUs (AMD EPYC).", "Together these used 8.1 vCPU-hours."]}}